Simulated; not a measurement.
{"formula": "SrCaCuF6", "space_group": "P-31c", "property": "effective masses", "method": {"name": "r²SCAN without spin–orbit coupling or phonons, as the bare bands' conductivity masses, averaged over each edge's carriers at 300 K", "program": "The DFT code and BoltzTraP2 26.3.1"}, "notes": ["A carrier's mass is the harmonic mean over directions.", "The distance to the next band is the least at one k-point, among the states within 0.1 eV of the edge.", "The masses are averaged over magnetic domains.", "A density-of-states mass is that of one band with both spins which would hold as many carriers.", "The moments are held in their order, which a real crystal may have lost at 300 K. Another order, even of nearly the same energy, can halve or double a heavy mass.", "Values are capped at 50 mₑ. A heavier mass is only rough, and the interpolation's noise can make it far too light.", "The remaining notes are on the crystal's structure and ground state.", "r²SCAN can choose the wrong magnetic order, or give one to a crystal that really has none."], "caution": "Some of these results are doubtful; see the notes after them.", "structure": {"cell": {"a": 5.589, "c": 10.282}, "sites": [["Sr", "2b", 0, 0, 0], ["Ca", "2c", "1/3", "2/3", 0.25], ["Cu", "2d", "2/3", "1/3", 0.25], ["F", "12i", 0.0291, 0.367, 0.6397]], "relaxed_in": "r²SCAN", "starting_structure": "a calculated one from the Alexandria database"}, "values": {"electron_mass_mₑ": 49, "electron_masses_by_direction_mₑ": {"in the ab plane": "over 50", "along c": 39}, "electron_density_of_states_mass_mₑ": 17, "effective_density_of_conduction_states_at_300_K_per_cm3": 1.7e+21, "conduction_bottom_at": "M", "distance_to_the_next_conduction_band_of_its_spin_eV": 0.0, "distance_to_the_conduction_bottom_of_the_other_spin_eV": 3.2, "hole_mass_mₑ": 46, "hole_masses_by_direction_mₑ": {"in the ab plane": "over 50", "along c": 36}, "hole_density_of_states_mass_mₑ": 15, "effective_density_of_valence_states_at_300_K_per_cm3": 1.4e+21, "valence_top_at": "Γ", "distance_to_the_next_valence_band_of_its_spin_eV": 0.0, "distance_to_the_valence_top_of_the_other_spin_eV": 0.71}, "ground_state": {"method": "r²SCAN", "program": "dft", "energy_above_hull_meV_per_atom": 105, "magnetic_order": "ferromagnetic", "kind_of_order_is_decided_in_this_method": false}, "notes_on_the_results": {"notes": ["Electrons, whose edge lies at M: 56 mₑ in the ab plane and 39.1 along c, with a harmonic mean of 49.2. Their density-of-states mass, that of one band with both spins which would hold as many carriers as all their valleys do, is 16.9 mₑ. At the edge's own wavevector, the next band of its spin lies 0.07 eV higher. Among the states within 0.1 eV of the edge, that vertical distance falls to zero. The other spin's edge lies about 3.20 eV higher.", "Holes, whose edge lies at Γ: 52 mₑ in the ab plane and 36.2 along c, with a harmonic mean of 45.6. Their density-of-states mass, that of one band with both spins which would hold as many carriers as all their valleys do, is 14.9 mₑ. At the edge's own wavevector, the next band of its spin lies 0.09 eV lower. Among the states within 0.1 eV of the edge, that vertical distance falls to zero. The other spin's edge lies about 0.71 eV lower.", "The gap of these bands, 1.16 eV, is well under HSE06's, 4.46, but HSE06 can overstate the gaps of such compounds, so either may be the nearer.", "The interpolation failed our checks on a uniform k-mesh of 180 points, so these masses are from one of 540, with any finer points near the band edges.", "The remaining notes are on the crystal's structure and ground state.", "The magnetic order is undecided, since the lowest states are too close to rank with confidence.", "The gap depends on the order: in r²SCAN and on the same k-points, another state, with opposed spins and no net moment, has a gap that is 0.07 eV wider.", "A distortion to a lower symmetry strains the crystal by up to 2.9% and shifts atoms by up to 0.09 Å, which is averaged out in the structure that is given.", "Without a U, the gap in r²SCAN of a compound with moments on an open d shell can be several times too narrow."], "on_the_method": {"known_error": "We have no test on magnets or on bands as narrow as its electrons' and holes', whose masses depend strongly on the functional, and whose real carriers often hop as small polarons."}}, "run_times": {"this_property": ["r²SCAN single point with band energies, 9 runs (18 atoms, 144 k-points, spin-polarised): from 16 s (bands at 39 k-points) to 72 s (bands at 320 k-points) on 16 vCPUs (AMD EPYC), summing to 6.9 min.", "BoltzTraP2, band interpolation and Boltzmann transport, 2 runs (18 atoms, 4 bands): 3 s (90 irreducible k-points) and 10 s (492 irreducible k-points) on 4 vCPUs (AMD EPYC).", "Together these used 1.9 vCPU-hours."]}}